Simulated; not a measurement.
{"series": "A molecule breaks one of a surface atom's bonds (the etchant: HF; the surface: Si(111), with one H on each top Si atom; the site: 1; the bond: to *Si (a back bond); the atom's end groups: Cl₃; the atom's bonds to the solid: 1; the added atom: Si)", "what_changes": "the proton's relay", "about": "These values are gathered from the members' own records, and the series may have further members that aren't given here. A pair of members is compared in the methods that have both. The methods disagree on it if two put it in opposite orders, each by more than any stated margin, and it's otherwise too close to tell if one is within that margin. Signs are counted likewise. A percentage is null where the mean size is within the margin. Agreement between methods doesn't show that they're right.", "quantities": [{"quantity": "the adsorption energy, in eV", "methods_and_checks": ["Plane-wave PAW DFT on slabs in the DFT code, with no zero-point terms. A learned potential proposed the structures, r²SCAN+rVV10 converged them, and any other method is a single point on those. Where 17 saddles from the same search were set against experiments, mostly for small molecules on silicon and metals, r²SCAN+rVV10's energy from the gas was off by 0.38 eV on average (70% of their mean size), and too low in 16. Against seven measured activation energies of eliminations from silanes, halodisilanes and germanes in the gas, r²SCAN+rVV10 with zero-point terms was off by 0.18 eV on average (8%), and missed our mark on the changes between like reactions (0.28 eV off, or about 100% of their mean size). On those molecules ωB97M-V (7%) and CCSD(T) (5%) met our marks. The highest step of one atom's removal didn't predict the measured activation energies of eight whole etches of Si and SiO₂, and missed our mark. Three of those, all by halogens or their atoms, had a stage for which no path to a stable product was found, and the other five were off by 0.8 eV on average (about 80%). RPBE has no dispersion term, so can put a state that dispersion binds, as it does a large adsorbed molecule, far too high. The methods' agreement is therefore also counted without it. A value “on a cluster” is a hybrid's on the slab, corrected to the named method on a cluster that is cut from it, and so isn't independent of that hybrid's."], "members": [{"member": "H₂O", "note": "Its own record lists a doubt. Its path starts with one bond already parted, for which no saddle was located.", "r²SCAN+rVV10": -0.79, "CCSD(T) on a cluster": -0.7, "HSE06-D3(BJ)": -0.74, "rev-vdW-DF2": -0.72, "RPBE": -0.25, "ωB97M-V": -0.73}, {"member": "none", "r²SCAN+rVV10": -0.22, "CCSD(T) on a cluster": -0.17, "HSE06-D3(BJ)": -0.18, "rev-vdW-DF2": -0.19, "RPBE": -0.01, "ωB97M-V": -0.19}], "agreement": {"margin": 0.03, "all methods but CCSD(T) on a cluster and RPBE": {"on_each_member's_sign": {"agree": 2, "disagree": 0}, "on_each_pair's_order": {"agree": 1, "disagree": 0}}, "all methods": {"on_each_member's_sign": {"agree": 1, "disagree": 0, "too_close_to_tell": 1}, "on_each_pair's_order": {"agree": 1, "disagree": 0}}, "HSE06-D3(BJ) against r²SCAN+rVV10": {"on_each_member's_sign": {"agree": 2, "disagree": 0}, "on_each_pair's_order": {"agree": 1, "disagree": 0}, "mean_difference": 0.045, "mean_absolute_difference_as_percent_of_the_mean_size": 8.9, "mean_absolute_difference_in_changes_between_members_as_percent_of_their_mean_size": 1.8}, "rev-vdW-DF2 against r²SCAN+rVV10": {"on_each_member's_sign": {"agree": 2, "disagree": 0}, "on_each_pair's_order": {"agree": 1, "disagree": 0}, "mean_difference": 0.05, "mean_absolute_difference_as_percent_of_the_mean_size": 9.9, "mean_absolute_difference_in_changes_between_members_as_percent_of_their_mean_size": 7.0}, "ωB97M-V against r²SCAN+rVV10": {"on_each_member's_sign": {"agree": 2, "disagree": 0}, "on_each_pair's_order": {"agree": 1, "disagree": 0}, "mean_difference": 0.045, "mean_absolute_difference_as_percent_of_the_mean_size": 8.9, "mean_absolute_difference_in_changes_between_members_as_percent_of_their_mean_size": 5.3}, "CCSD(T) on a cluster against r²SCAN+rVV10": {"on_each_member's_sign": {"agree": 2, "disagree": 0}, "on_each_pair's_order": {"agree": 1, "disagree": 0}, "mean_difference": 0.07, "mean_absolute_difference_as_percent_of_the_mean_size": 13.9, "mean_absolute_difference_in_changes_between_members_as_percent_of_their_mean_size": 7.0}, "RPBE against r²SCAN+rVV10": {"on_each_member's_sign": {"agree": 1, "disagree": 0, "too_close_to_tell": 1}, "on_each_pair's_order": {"agree": 1, "disagree": 0}, "mean_difference": 0.375, "mean_absolute_difference_as_percent_of_the_mean_size": 74.3, "mean_absolute_difference_in_changes_between_members_as_percent_of_their_mean_size": 57.9}}}, {"quantity": "the reaction energy, in eV", "methods_and_checks": ["Plane-wave PAW DFT on slabs in the DFT code, with no zero-point terms. A learned potential proposed the structures, r²SCAN+rVV10 converged them, and any other method is a single point on those. Where 17 saddles from the same search were set against experiments, mostly for small molecules on silicon and metals, r²SCAN+rVV10's energy from the gas was off by 0.38 eV on average (70% of their mean size), and too low in 16. Against seven measured activation energies of eliminations from silanes, halodisilanes and germanes in the gas, r²SCAN+rVV10 with zero-point terms was off by 0.18 eV on average (8%), and missed our mark on the changes between like reactions (0.28 eV off, or about 100% of their mean size). On those molecules ωB97M-V (7%) and CCSD(T) (5%) met our marks. The highest step of one atom's removal didn't predict the measured activation energies of eight whole etches of Si and SiO₂, and missed our mark. Three of those, all by halogens or their atoms, had a stage for which no path to a stable product was found, and the other five were off by 0.8 eV on average (about 80%). RPBE has no dispersion term, so can put a state that dispersion binds, as it does a large adsorbed molecule, far too high. The methods' agreement is therefore also counted without it. A value “on a cluster” is a hybrid's on the slab, corrected to the named method on a cluster that is cut from it, and so isn't independent of that hybrid's. A relay comes back unchanged, so it can't change this energy. Any differences here only show which forms of the surface and the product each case's search found."], "members": [{"member": "H₂O", "note": "Its own record lists a doubt.", "r²SCAN+rVV10": -1.07, "CCSD(T) on a cluster": -0.93, "HSE06-D3(BJ)": -0.62, "rev-vdW-DF2": -0.86, "RPBE": -1.42, "ωB97M-V": -0.96}, {"member": "none", "r²SCAN+rVV10": -1.06, "CCSD(T) on a cluster": -0.93, "HSE06-D3(BJ)": -0.62, "rev-vdW-DF2": -0.86, "RPBE": -1.42, "ωB97M-V": -0.96}], "agreement": {"margin": 0.03, "all methods but CCSD(T) on a cluster and RPBE": {"on_each_member's_sign": {"agree": 2, "disagree": 0}, "on_each_pair's_order": {"agree": 0, "disagree": 0, "too_close_to_tell": 1}}, "all methods": {"on_each_member's_sign": {"agree": 2, "disagree": 0}, "on_each_pair's_order": {"agree": 0, "disagree": 0, "too_close_to_tell": 1}}, "HSE06-D3(BJ) against r²SCAN+rVV10": {"on_each_member's_sign": {"agree": 2, "disagree": 0}, "on_each_pair's_order": {"agree": 0, "disagree": 0, "too_close_to_tell": 1}, "mean_difference": 0.445, "mean_absolute_difference_as_percent_of_the_mean_size": 41.8, "mean_absolute_difference_in_changes_between_members_as_percent_of_their_mean_size": null}, "rev-vdW-DF2 against r²SCAN+rVV10": {"on_each_member's_sign": {"agree": 2, "disagree": 0}, "on_each_pair's_order": {"agree": 0, "disagree": 0, "too_close_to_tell": 1}, "mean_difference": 0.205, "mean_absolute_difference_as_percent_of_the_mean_size": 19.2, "mean_absolute_difference_in_changes_between_members_as_percent_of_their_mean_size": null}, "ωB97M-V against r²SCAN+rVV10": {"on_each_member's_sign": {"agree": 2, "disagree": 0}, "on_each_pair's_order": {"agree": 0, "disagree": 0, "too_close_to_tell": 1}, "mean_difference": 0.105, "mean_absolute_difference_as_percent_of_the_mean_size": 9.9, "mean_absolute_difference_in_changes_between_members_as_percent_of_their_mean_size": null}, "CCSD(T) on a cluster against r²SCAN+rVV10": {"on_each_member's_sign": {"agree": 2, "disagree": 0}, "on_each_pair's_order": {"agree": 0, "disagree": 0, "too_close_to_tell": 1}, "mean_difference": 0.135, "mean_absolute_difference_as_percent_of_the_mean_size": 12.7, "mean_absolute_difference_in_changes_between_members_as_percent_of_their_mean_size": null}, "RPBE against r²SCAN+rVV10": {"on_each_member's_sign": {"agree": 2, "disagree": 0}, "on_each_pair's_order": {"agree": 0, "disagree": 0, "too_close_to_tell": 1}, "mean_difference": -0.355, "mean_absolute_difference_as_percent_of_the_mean_size": 33.3, "mean_absolute_difference_in_changes_between_members_as_percent_of_their_mean_size": null}}}]}